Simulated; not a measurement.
{"formula": "YScNiRu", "space_group": "P4mm", "property": "orbital make-up of the electronic states", "method": {"name": "r²SCAN, with Löwdin's projections of the states", "program": "our DFT code", "known_error": "In our tests on 61 crystals, our DFT code and VASP agreed within 0.05 eV on a centre and 1 point on a share nine times in ten, but another choice of orbitals often changes a share by 10 to 60% of itself, and typically moves a centre by 0.1 eV, or by 0.3 for an early metal's d and 0.7 for a metal's p."}, "notes": ["Our DFT code projects the states on free atoms' orbitals, made orthogonal by Löwdin's method, and our own script averages over energy, so counts and shares are approximate.", "A shell's centre is the mean energy of the middle 80% of its filled states, over all its element's atoms, and its marks are the means around their 10% and 90% points. Its count includes its share of the bonds, so a formally empty shell has one too.", "Energies are from the Fermi level, and states are counted down to −12 eV, or −17 for Y 4d and Sc 3d. A shell may have gaps between its marks, so its centre is a mean and needn't be a level. Weight in a distant band can pull a mark far out, and the centre too.", "Densities of states are of both spins, and are converged to about 5%, except beside narrow peaks and in dips. Those at the Fermi level are averaged over about 0.1 eV, so beside a steep edge they take in its tail.", "The rest of the states lies in shells that aren't named, such as most elements' outer s, or in no orbital, as between the atoms. Most metals' empty p shells aren't projected on, so their neighbours' counts and shares take in part of that weight.", "The d shells of Y and Sc are wide enough to take in part of the neighbours' states, so their weight in the filled states and at the Fermi level can be too high."], "values": {"filled_shells": {"Y 4d": {"electrons_per_atom": 2.2, "centre_eV": -2.19, "lower_mark_eV": -3.6, "upper_mark_eV": -0.7}, "Sc 3d": {"electrons_per_atom": 1.8, "centre_eV": -2.12, "lower_mark_eV": -3.4, "upper_mark_eV": -0.7}, "Ni 3d": {"electrons_per_atom": 8.9, "centre_eV": -1.85, "lower_mark_eV": -2.6, "upper_mark_eV": -1.1}, "Ru 4d": {"electrons_per_atom": 7.5, "centre_eV": -1.99, "lower_mark_eV": -3.2, "upper_mark_eV": -1.0}}, "states_at_the_fermi_level_per_eV_per_atom": 0.36, "mean_states_per_eV_per_atom_in_ranges_from_the_fermi_level": {"−1.5 to 0 eV": 1.08, "−0.3 to 0 eV": 0.22, "0 to 0.3 eV": 0.51, "0 to 1.5 eV": 0.68}, "shares_at_the_fermi_level_percent": {"Sc 3d": 20, "Y 4d": 20, "Ru 4d": 18, "Ni 3d": 18, "the rest": 25}, "states_at_the_fermi_level_per_eV_per_atom_of_its_element": {"Y 4d": 0.28, "Sc 3d": 0.29, "Ni 3d": 0.25, "Ru 4d": 0.26}}, "structure": {"cell": {"a": 3.298, "c": 6.482}, "sites": [["Y", "1a", 0, 0, 0], ["Sc", "1a", 0, 0, 0.4972], ["Ni", "1b", 0.5, 0.5, 0.7287], ["Ru", "1b", 0.5, 0.5, 0.2711]], "relaxed_in": "r²SCAN", "starting_structure": "a calculated one from the Alexandria database"}, "ground_state": {"method": "r²SCAN", "program": "our DFT code", "energy_above_hull_meV_per_atom": 27, "magnetic_order": "none"}, "notes_on_the_results": {"notes": ["Within 1.5 eV of the Fermi level the density of states, per eV and atom and averaged over about 0.1 eV, is highest (2.72) at the lower end of that range. Within 1.5 eV of the Fermi level it is lowest (0.19) at −0.20 eV."]}, "run_times": {"this_property": ["Our DFT code, r²SCAN single point with density of states (4 atoms, 726 k-points, 4,000-point k-mesh for the density of states): 35 s on 4 vCPUs (AMD EPYC)."]}}